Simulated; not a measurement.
{"material": "AlN with In on 4.17% of the cation sites and La on 4.17% of the cation sites, stress-free", "series": ["AlN with 2 X on cation sites and 2 La on cation sites, in a cell of 48 formula units, stress-free: the element X changes", "AlN with 2 In on cation sites and 2 X on cation sites, in a cell of 48 formula units, stress-free: the element X changes", "AlN with n In on cation sites and n La on cation sites, in a cell of 48 formula units, stress-free: the number n changes"], "method": "Plane-wave PAW DFT in our DFT code, with static nuclei, in a neutral periodic cell of 48 formula units, Al44In2La2N48. Structures were searched with the learned potential PET-MAD, which also proposed the steps, and relaxed on r²SCAN+rVV10's forces at the k-point (¼, ¼, ¼). Values in r²SCAN, PBEsol and LDA are each relaxed again in that functional, on its own lattice, and HSE06's are single points on the r²SCAN+rVV10 structures. Energies, gaps and charges are taken on four k-points that include Γ, after a search for lower electronic states, which also tries spin in the main method, and in the others if the gap is narrow. A gap is between the last filled and the first empty level there, a defect's included. The smooth cutoff is centred at 570 eV, or 510 eV in HSE06. The cell's size and c/a are free, and it keeps its hexagonal shape. The cations are in one fixed quasi-random arrangement. Coordinations are Hoppe's effective ones, with their weighted bond lengths. The dopants' and vacancies' sites aren't searched again in the reversed state, so it can differ in energy. Uniform reversal is a climbing elastic band on which the columns of atoms along c are held in step. The atoms are otherwise free. A barrier is its top over the starting state. That top wasn't tested for a second unstable direction, so a lower way may lie beside it. The polarisation is half the charge that a reversal moves along c, by Berry phases. Those phases, and the images' and the reversed state's energies, are at (¼, ¼, ¼). The steepest slope is the field along c at which the band's own path would run downhill throughout. Nothing is relaxed in a field, so it only estimates the intrinsic coercive field. Real films switch by nuclei and moving walls, at lower fields. The free path holds no atoms, and its barrier depends on the cell's size. It was searched with PET-MAD, on which its way between the saddles rests. The other methods have only the saddle that is highest in the main one.", "known_errors": ["The checks against measurements give mean differences, for r²SCAN+rVV10 unless another method is named. Our marks were set beforehand. A value's is in brackets, and changes between compositions or stresses have to be within 50% of their size, with 80% going the right way.", "The polarisation, against the remanent one of AlScN, AlBN, AlYN, AlGdN, GaScN and ZnMgO films: 7% off on 15 values (mark 10%); the changes are 37% off; 6 of 6 go the right way. This met our marks.", "The steepest slope of a uniform reversal's energy against its polarisation, in stress-free cells, against alloy films' coercive fields: 4.0 times as large on 9 values (mark 50%). This missed our marks. In clamped AlScN it's 6 times. Films switch by nuclei and moving walls.", "That slope's relative changes, against those of coercive fields: the changes are 39% off; 12 of 14 go the right way. This met our marks.", "Barriers have no measured values. Other dopants weren't checked, nor the effects of vacancies.", "VASP's r²SCAN+rVV10 differs by 1% on 6 barriers (of 228 meV per formula unit on average).", "In undoped crystals, on 24 barriers (of 409 meV per formula unit on average), the differences from the RPA are 3% for r²SCAN+rVV10, 4% for r²SCAN, 8% for PBEsol, 4% for LDA and 2% for HSE06.", "The free path is searched twice, the second time harder, and the lower sound one is kept. ", "Our DFT code warns that the Berry phases' mesh is coarse, but 2×2×4 k-points changed 7 polarisations by 0.2% at most.", "Another quasi-random arrangement of the dopants changed 12 uniform barriers by 4% on average, and 19 meV per formula unit at most."], "starting_state": {"r²SCAN+rVV10": {"a_A": 3.158, "c_A": 5.059, "c_over_a": 1.602, "mean_u": 0.3819, "least_and_most_buckling_of_a_column_A": [0.36, 0.67], "volume_per_cation_site_A3": 21.85, "by_element": {"Al": {"coordination": 4.0, "bond_A": 1.899, "bader_charge_e": 2.5}, "In": {"coordination": 4.0, "bond_A": 2.115, "bader_charge_e": 1.53}, "La": {"coordination": 4.1, "bond_A": 2.299, "bader_charge_e": 1.81}, "N": {"coordination": 3.8, "bond_A": 1.906, "bader_charge_e": -2.43}}}, "gap_eV": {"r²SCAN+rVV10": 3.53, "HSE06": 4.37}}, "uniform_reversal": {"by the layered hexagonal structure": {"motion": "Each buckled layer flattens, and buckles the other way.", "barrier_meV_per_formula_unit": {"r²SCAN+rVV10": 274.7, "r²SCAN": 283.4, "PBEsol": 233.2, "LDA": 235.5, "HSE06": 270.5}, "polarisation_uC_per_cm2": {"r²SCAN+rVV10": 129.8, "r²SCAN": 129.5, "PBEsol": 128.8, "LDA": 131.0}, "steepest_slope_as_a_field_there_and_back_MV_per_cm": {"r²SCAN+rVV10": [33.3, 33.0], "r²SCAN": [33.9, 33.6], "PBEsol": [29.1, 28.7], "LDA": [29.8, 29.4]}, "reversed_state's_energy_meV_per_formula_unit": {"r²SCAN+rVV10": 1.2, "r²SCAN": 1.2, "PBEsol": 1.5, "LDA": 1.6}, "r²SCAN+rVV10": {"anions'_mean_travel_against_the_cations_A": 1.194, "effective_charge_of_an_anion_over_that_travel_e": -2.97, "images": {"charge_switched_uC_per_cm2": [0.0, 7.6, 18.3, 33.5, 55.6, 86.2, 127.1, 170.0, 202.2, 225.4, 241.4, 252.0, 259.6], "energy_meV_per_formula_unit": [0.0, 18.2, 65.0, 131.4, 205.0, 259.6, 274.9, 261.2, 208.5, 134.0, 65.4, 19.2, 1.2], "largest_force_left_eV_per_A": 0.03}}, "top": {"r²SCAN+rVV10": {"a_A": 3.345, "c_A": 4.285, "c_over_a": 1.281, "mean_u": 0.4975, "least_and_most_buckling_of_a_column_A": [0.01, 0.02], "volume_per_cation_site_A3": 20.76, "by_element": {"Al": {"coordination": 4.4, "bond_A": 1.948, "bader_charge_e": 2.52}, "In": {"coordination": 4.8, "bond_A": 2.157, "bader_charge_e": 1.64}, "La": {"coordination": 4.9, "bond_A": 2.301, "bader_charge_e": 1.77}, "N": {"coordination": 4.2, "bond_A": 1.955, "bader_charge_e": -2.45}}}, "gap_eV": {"r²SCAN+rVV10": 2.97, "HSE06": 3.73}}}}, "lowest_free_path_found": {"search": "PET-MAD relaxed 10 paths, towards 1 reversed state. The one that was kept, by its r²SCAN+rVV10 top, began as the route by the layered hexagonal structure, taken by single columns. It has 22 high summits in PET-MAD, of which r²SCAN+rVV10 refined 1.", "barrier_meV_per_formula_unit": {"r²SCAN+rVV10": 80.1, "r²SCAN": 75.9, "PBEsol": 79.6, "LDA": 83.4, "HSE06": 76.9}, "r²SCAN+rVV10": {"barrier_eV_per_cell": 3.84, "barrier_over_the_lowest_uniform_one": 0.29, "columns_at_the_top": {"under a fifth of the way": 10, "on their way": 1, "over four fifths of the way": 13}}, "top": {"r²SCAN+rVV10": {"a_A": 3.164, "c_A": 5.149, "c_over_a": 1.627, "mean_u": 0.5143, "least_and_most_buckling_of_a_column_A": [-0.71, 0.67], "volume_per_cation_site_A3": 22.32, "by_element": {"Al": {"coordination": 3.9, "bond_A": 1.893, "bader_charge_e": 2.5}, "In": {"coordination": 4.0, "bond_A": 2.119, "bader_charge_e": 1.56}, "La": {"coordination": 4.0, "bond_A": 2.3, "bader_charge_e": 1.82}, "N": {"coordination": 3.8, "bond_A": 1.899, "bader_charge_e": -2.43}}}, "gap_eV": {"r²SCAN+rVV10": 3.45, "HSE06": 4.25}}}, "changes": {"from": "AlN, stress-free", "the barrier to uniform reversal by the layered hexagonal structure, in meV per formula unit": {"r²SCAN+rVV10": 48.5, "r²SCAN": 48.6, "PBEsol": 38.7, "LDA": 41.4, "HSE06": 46.9, "methods_agree_on_the_sign": "yes"}, "the barrier on the lowest free path found, in meV per formula unit": {"r²SCAN+rVV10": -14.9, "r²SCAN": -15.5, "PBEsol": -12.9, "LDA": -12.6, "HSE06": -15.1, "methods_agree_on_the_sign": "yes"}, "the polarisation that reverses by the layered hexagonal structure, in μC/cm²": {"r²SCAN+rVV10": -5.2, "r²SCAN": -5.2, "PBEsol": -5.0, "LDA": -5.0, "methods_agree_on_the_sign": "yes"}}, "r²SCAN+rVV10_structure_at_the_top_by_the_layered_hexagonal_structure": {"cell_A": [[10.035, 0.0, 0.0], [0.0, 11.588, 0.0], [0.0, 0.0, 8.57]], "fractional_positions": {"Al": "0.9985 0.0026 0.9701; 0.1637 0.2487 0.9709; 0.0016 0.1660 0.2189; 0.1579 0.4144 0.2077; 0.9947 0.0022 0.4720; 0.1598 0.2489 0.4709; 0.0001 0.1661 0.7229; 0.1570 0.4144 0.7342; 0.9962 0.5007 0.9708; 0.1605 0.7533 0.9696; 0.0046 0.6672 0.2192; 0.1604 0.9173 0.2139; 0.9935 0.4987 0.4716; 0.1596 0.7559 0.4731; 0.0018 0.6647 0.7234; 0.1604 0.9180 0.7281; 0.3294 0.0019 0.9709; 0.5026 0.2402 0.9748; 0.3293 0.1694 0.2137; 0.5087 0.4024 0.2129; 0.5078 0.2389 0.4657; 0.3296 0.1663 0.7274; 0.3300 0.5020 0.9742; 0.4958 0.7584 0.9577; 0.3259 0.6791 0.2062; 0.4976 0.9256 0.2134; 0.4974 0.7610 0.4869; 0.3268 0.6780 0.7358; 0.5025 0.9237 0.7290; 0.6708 0.9996 0.9705; 0.8356 0.2469 0.9709; 0.6722 0.1624 0.2184; 0.8388 0.4073 0.2181; 0.6741 0.9990 0.4718; 0.8356 0.2472 0.4707; 0.6725 0.1610 0.7230; 0.8403 0.4115 0.7238; 0.6732 0.4921 0.9628; 0.8401 0.7537 0.9597; 0.8396 0.9211 0.2186; 0.6782 0.4909 0.4797; 0.8420 0.7541 0.4838; 0.6699 0.6680 0.7230; 0.8361 0.9191 0.7237", "In": "0.3293 0.0005 0.4704; 0.5010 0.4077 0.7254", "La": "0.3333 0.5036 0.4696; 0.6645 0.6676 0.2220", "N": "0.9999 0.0048 0.2159; 0.1640 0.2497 0.2144; 0.9997 0.1639 0.4719; 0.1395 0.4053 0.4668; 0.9991 0.0025 0.7238; 0.1650 0.2501 0.7248; 0.9997 0.1664 0.9675; 0.1596 0.4144 0.9734; 0.9955 0.5021 0.2154; 0.1619 0.7522 0.2142; 0.0024 0.6631 0.4745; 0.1465 0.9140 0.4681; 0.9984 0.5000 0.7243; 0.1605 0.7546 0.7262; 0.9993 0.6653 0.9660; 0.1621 0.9184 0.9716; 0.3282 0.0042 0.2070; 0.5013 0.2378 0.2148; 0.3310 0.1839 0.4688; 0.5295 0.3977 0.4567; 0.3279 0.9999 0.7326; 0.5027 0.2263 0.7226; 0.3303 0.1686 0.9698; 0.5022 0.4095 0.9787; 0.3325 0.5038 0.1946; 0.4738 0.7697 0.2145; 0.3299 0.6992 0.4742; 0.5161 0.9189 0.4741; 0.3173 0.5081 0.7452; 0.4969 0.7565 0.7272; 0.3299 0.6748 0.9665; 0.5009 0.9243 0.9653; 0.6701 0.9971 0.2154; 0.8379 0.2448 0.2205; 0.6733 0.1608 0.4665; 0.8379 0.4118 0.4720; 0.6717 0.9989 0.7244; 0.8341 0.2470 0.7187; 0.6722 0.1645 0.9725; 0.8383 0.4103 0.9673; 0.6733 0.4725 0.2132; 0.8608 0.7641 0.2220; 0.6649 0.6653 0.4971; 0.8351 0.9181 0.4733; 0.6834 0.5006 0.7254; 0.8400 0.7537 0.7187; 0.6683 0.6686 0.9468; 0.8356 0.9174 0.9669"}}, "run_times": ["one route's r²SCAN+rVV10 relaxations and elastic bands in our DFT code, with starts and steps from PET-MAD (96 atoms): 632 s on 8 vCPUs (AMD EPYC 9755).", "a search for paths with PET-MAD, and its r²SCAN+rVV10 saddles in our DFT code, 2 runs (96 atoms): 2,702 to 6,896 s each on 16 vCPUs (AMD EPYC 9755, Intel Xeon Platinum 8375C).", "r²SCAN+rVV10 single points in our DFT code, with a search for lower electronic states and Bader charges (96 atoms): 466 s on 8 vCPUs (AMD EPYC 9755).", "the phases, bands and saddle relaxed again in r²SCAN, in our DFT code, with steps from PET-MAD (96 atoms): 406 s on 8 vCPUs (AMD EPYC 9755).", "r²SCAN single points in our DFT code, with a search for lower electronic states (96 atoms): 97 s on 8 vCPUs (AMD EPYC 9755).", "the phases, bands and saddle relaxed again in PBEsol, in our DFT code, with steps from PET-MAD (96 atoms): 331 s on 8 vCPUs (AMD EPYC 9755).", "PBEsol single points in our DFT code, with a search for lower electronic states (96 atoms): 79 s on 8 vCPUs (AMD EPYC 9755).", "the phases, bands and saddle relaxed again in LDA, in our DFT code, with steps from PET-MAD (96 atoms): 313 s on 8 vCPUs (AMD EPYC 9755).", "LDA single points in our DFT code, with a search for lower electronic states (96 atoms): 69 s on 8 vCPUs (AMD EPYC 9755).", "HSE06 single points in our DFT code, with a search for lower electronic states (96 atoms): 32 s on one H100.", "r²SCAN+rVV10 single points in our DFT code, with a search for lower electronic states and Berry phases (96 atoms): 154 s on 8 vCPUs (AMD EPYC 9755).", "r²SCAN single points in our DFT code, with a search for lower electronic states and Berry phases (96 atoms): 137 s on 8 vCPUs (AMD EPYC 9755).", "PBEsol single points in our DFT code, with a search for lower electronic states and Berry phases (96 atoms): 90 s on 8 vCPUs (AMD EPYC 9755).", "LDA single points in our DFT code, with a search for lower electronic states and Berry phases (96 atoms): 81 s on 8 vCPUs (AMD EPYC 9755)."]}